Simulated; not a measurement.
{"formula": "ZrNiH", "space_group": "Cmcm", "property": "orbital make-up of the electronic states", "method": {"name": "r²SCAN, with Löwdin's projections of the states", "program": "our DFT code", "known_error": "In our tests on 61 crystals, our DFT code and VASP agreed within 0.05 eV on a centre and 1 point on a share nine times in ten, but another choice of orbitals often changes a share by 10 to 60% of itself, and typically moves a centre by 0.1 eV, or by 0.3 for an early metal's d and 0.7 for a metal's p."}, "notes": ["Our DFT code projects the states on free atoms' orbitals, made orthogonal by Löwdin's method, and our own script averages over energy, so counts and shares are approximate.", "A shell's centre is the mean energy of the middle 80% of its filled states, over all its element's atoms, and its marks are the means around their 10% and 90% points. Its count includes its share of the bonds, so a formally empty shell has one too.", "Energies are from the Fermi level, and states are counted down to −12 eV, or −17 for Zr 4d. A shell may have gaps between its marks, so its centre is a mean and needn't be a level. Weight in a distant band can pull a mark far out, and the centre too.", "Densities of states are of both spins, and are converged to about 5%, except beside narrow peaks and in dips. Those at the Fermi level are averaged over about 0.1 eV, so beside a steep edge they take in its tail.", "The rest of the states lies in shells that aren't named, such as most elements' outer s, or in no orbital, as between the atoms. Most metals' empty p shells aren't projected on, so their neighbours' counts and shares take in part of that weight."], "structure": {"cell": {"a": 3.354, "b": 10.476, "c": 3.91}, "sites": [["Zr", "4c", 0, 0.1416, 0.25], ["Ni", "4c", 0, 0.4313, 0.25], ["H", "4c", 0, 0.7687, 0.25]], "relaxed_in": "r²SCAN", "starting_structure": "a calculated one from the Materials Project"}, "values": {"filled_shells": {"Zr 4d": {"electrons_per_atom": 3.2, "centre_eV": -2.7, "lower_mark_eV": -6.0, "upper_mark_eV": -0.4}, "Ni 3d": {"electrons_per_atom": 8.8, "centre_eV": -2.07, "lower_mark_eV": -3.2, "upper_mark_eV": -1.0}, "H 1s": {"electrons_per_atom": 1.2, "centre_eV": -6.1, "lower_mark_eV": -7.8, "upper_mark_eV": -2.6}}, "states_at_the_fermi_level_per_eV_per_atom": 0.47, "mean_states_per_eV_per_atom_in_ranges_from_the_fermi_level": {"−1.5 to 0 eV": 0.84, "−0.3 to 0 eV": 0.58, "0 to 0.3 eV": 0.45, "0 to 1.5 eV": 0.52}, "shares_at_the_fermi_level_percent": {"Zr 4d": 54, "Ni 3d": 28, "H 1s": 2, "the rest": 16}, "states_at_the_fermi_level_per_eV_per_atom_of_its_element": {"Zr 4d": 0.76, "Ni 3d": 0.39, "H 1s": 0.026}}, "ground_state": {"method": "r²SCAN", "program": "our DFT code", "energy_above_hull_meV_per_atom": 82, "magnetic_order": "none"}, "notes_on_the_results": {"notes": ["Within 1.5 eV of the Fermi level the density of states, per eV and atom and averaged over about 0.1 eV, is highest (1.88) at −1.45 eV. Within 1.5 eV of the Fermi level it is lowest (0.33) at −0.70 eV."]}, "run_times": {"this_property": ["Our DFT code, r²SCAN single point with density of states (6 atoms, 1,089 k-points, 7,497-point k-mesh for the density of states): 15 s on 16 vCPUs (AMD EPYC)."]}}